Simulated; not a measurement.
{"step": "WOCl4* → WOCl3* + Cl*", "covered_by": "H*, 9 in the cell, or 7.2 a nm²", "face": "tetragonal WSi₂(112)", "about": "Part of a network of reactions for the thermal atomic layer deposition of WSi2 on itself. The slab was cut from the crystal at rev-vdW-DF2's lattice (a = 3.226, c = 7.858 Å), and is 8.4 Å thick, with its lowest 57% of atoms held and Si outermost. In rev-vdW-DF2 it had the lowest surface energy of 19 endings of 9 low-index faces that aren't polar, each in its smallest cell, at chemical potentials midway between those of the film's equilibria with its two neighbouring solids. In rev-vdW-DF2's tests of this slab with Cl, CO and an adatom, a finer k-mesh than the energies' moved an energy of adsorption by up to 0.005 eV (0.3%), a wider cell (where the site was the same) by 0.04 eV (2.4%), and more held layers by 0.09 eV (5.5%), where the percentages are of those energies' mean size. Its outer atoms shift off their symmetric places, in patterns that lie within 0.02 eV a cell of one another. The film is taken to be this form of the crystal, though it may grow in another, or be amorphous.", "method": "Plane-wave PAW DFT in our DFT code. rev-vdW-DF2 made the structures and vibrations, from starts that learned potentials proposed, and r²SCAN+rVV10, optB88-vdW and RPBE are single points on those structures. optB88-vdW is close kin to rev-vdW-DF2, so their agreement shows little. RPBE has no dispersion, so it binds large fragments too weakly, to the slab and to each other. A star marks what is adsorbed. Energies are electronic, with no zero-point energy unless they say so. PET-MAD ran with D3 dispersion. The slab is W24Si60, with its lowest 48 atoms held, in a cell of 1.24 nm² by 27.5 Å, with a dipole correction. Its k-mesh is 2×2 shifted for structures and 3×3 for energies, which are extrapolated from a Gaussian smearing of 0.2 eV. Each energy had a search for lower electronic states. rev-vdW-DF2's also tested for a magnet, and the other methods have spin only where it found one. In a bond or a structure the slab's atoms are marked (s) and the layer's (l), and z is from the slab's highest atom under the layer alone. Atoms count as bonded within 1.22 times the sum of their covalent radii plus 0.1 Å, and hollows of different stacking aren't told apart. Wavenumbers are with the slab held still, so by the reduced mass the stretch of a bond to one of its atoms is too low, by up to about half where that atom is much the lighter. The layer is held still too, so the stretch of a heavy atom's bond to one of its light atoms can be several times too low. The layer's copies are spectators, and whatever the equation names is added to them. Every structure has that same count, which stay whole on the slab but are arranged anew, and its energy is taken against the layer alone, as its own search arranged it, which needn't be the lowest way. What is added can squeeze the spectators into the rest of a small cell, which can cost more than on a wide face at this coverage. Only a metal atom that is added, bare or in a complex, may bond to spectators, and not if one of its ligands is their like. Any other bond to one counts as another species, and so as another step. Whether such a layer would form, or last at a process's temperature, isn't tested here. Each reactant and product is at its lowest found, in a cell of its own with the whole layer. But WOCl4* was sought by landing the free molecule, so a lower form may lie behind a barrier. A path may pass through such a form, and the values still count from the given one.", "the_layer_alone_in_rev-vdW-DF2": {"copies_by_their_bonds": {"H to 1 Si": 6, "H to 1 W": 3}}, "search": "The learned potential PET-MAD began 18 scans and 40 guesses with the bonds half made, tried tops in 64 further arrangements of the spectators, and refined the lowest. A further search put DFT's top on the clean face among the spectators. DFT tried only the lowest few paths, and a lower one may exist. Moves between sites, of the spectators too, are taken to be faster than the step.", "known_errors": ["Against 15 barriers of small molecules on Ru, Rh, Ir and NiAl, derived from measurements (three are those of functionals that match molecular beams, one of them RPBE), the mean absolute error was 0.41 eV (46% of the mean size) in rev-vdW-DF2, 0.50 (55%) in r²SCAN+rVV10, 0.35 (39%) in optB88-vdW and 0.16 (18%) in RPBE. On average rev-vdW-DF2 put the 7 from the gas 0.56 eV (77%) too low, the 5 splittings on the surface 0.29 eV (31%) too low and the 3 recombinations 0.28 eV (22%) too high. In rev-vdW-DF2, 29 differences between them of over 0.2 eV (0.87 on average) were 58% off, and 86% had the right sign. So rev-vdW-DF2 missed our pass mark (0.2 eV and 25%, with differences under 50% off and 85% right in sign). RPBE met it. Trends between faces are barely tested. No measured case had a halogen, a precursor or a large ligand, or was on Mo or a silicide.", "In all 26 whole reactions that were checked against tabulated enthalpies (of metal halides, carbonyls and RuO₄), all four methods put the way from the gaseous precursor to the film too far uphill, by a mean 1.6 to 1.9 eV a molecule (47% to 57% of the mean size). Their spread doesn't show this error, and how it's shared among the steps is unknown.", "That check is of clean faces. Among spectators only two values were checked, water's binding among O on Ru and CO's barrier to burning among O on Rh (with 0.44 of a layer, against the measured 0.5), and the mean absolute error was 0.18 eV (20% of the mean size) in rev-vdW-DF2, 0.33 (37%) in r²SCAN+rVV10, 0.18 (21%) in optB88-vdW and 0.27 (30%) in RPBE. These are too few for a pass.", "A lower arrangement may exist. A fragment that is no step's reactant has seldom had such a start.", "Of 161 random states and tops on covered faces, a search twice as long from another seed found one lower by over 0.1 eV for 29 (18%), by 1.12 eV at most, and only a higher one for 25. It found one for 1 of the 2 that had none.", "In 14 random cases with no spin in the narrower cells, VASP's r²SCAN+rVV10 gave the saddles' heights over their two ends within 0.008 eV of this program's on average (1.0% of their mean size), and 0.04 eV at worst."], "outcome": "The top is a saddle that was converged on DFT's forces, with a negative curvature along its mode. DFT relaxations from its two sides gave the structures before and after it. Those could stop at 0.05 eV/Å, so either may be a shelf and no true minimum. It's the highest point of a path of several stages, not all of which DFT followed. The reactants are still whole on both sides of this saddle, so it only changes how they're bound. A further search went on from there towards the products, and its top lies 0.43 eV lower in rev-vdW-DF2.", "top_above_the_reactants_eV": {"covered": {"r²SCAN+rVV10": 0.74, "optB88-vdW": 0.77, "RPBE": 0.47}, "clean": {"rev-vdW-DF2": 0.36, "r²SCAN+rVV10": 0.26, "optB88-vdW": 0.34, "RPBE": 0.36}}, "top_above_the_free_molecule_eV": {"covered": {"r²SCAN+rVV10": -1.13, "optB88-vdW": -0.86, "RPBE": 0.6, "signs": "differ, but only by RPBE's"}, "clean": {"rev-vdW-DF2": -1.96, "r²SCAN+rVV10": -2.3, "optB88-vdW": -2.07, "RPBE": -0.47}}, "rise_of_the_top_from_the_clean_face_eV": {"r²SCAN+rVV10": 1.16, "optB88-vdW": 1.2, "RPBE": 1.07, "signs": "agree"}, "rates": {"about": "By transition-state theory, at kT/h over the highest in free energy of the top and the two sides, with no tunnelling, diffusion or count of equivalent paths. Where two fragments meet, a constant is per site, and is to be multiplied by both coverages. The adsorbate's atoms vibrate harmonically on a rigid slab, with imaginary modes and those under 50 cm⁻¹ raised to that, which understates the entropy of what is loosely bound. They leave out the layer's own vibrations and the entropy of its arrangements. The products apart have no energy here, so no rise to them is counted.", "°C": [200, 300, 400], "forward": {"rev-vdW-DF2_zero_point_change_to_the_top_eV": -0.01, "rev-vdW-DF2_prefactor_over_the_top_at_300_°C_per_s": "9.1e+12", "log10_rate_constant_per_s": {"rev-vdW-DF2": [4.2, 5.7, 6.8], "r²SCAN+rVV10": [5.2, 6.5, 7.5], "optB88-vdW": [4.8, 6.3, 7.3], "RPBE": [8.1, 9.0, 9.6], "range": [3.9, 3.3, 2.8], "range_without_RPBE": [1.0, 0.8, 0.7]}}, "from_the_gas": {"about": "Of an ideal gas that is trapped at every collision, and then either leaves or takes this step, on 15 sites a nm². It assumes a free way to where the path begins, which may be a ready hole in the layer, so the real chance may be orders of magnitude lower.", "collisions_per_site_and_s_at_10_Pa": [4400.0, 4000.0, 3700.0], "log10_chance_per_collision_if_the_way_in_is_free": {"rev-vdW-DF2": [0.0, 0.0, 0.0], "r²SCAN+rVV10": [0.0, 0.0, 0.0], "optB88-vdW": [0.0, 0.0, 0.0], "RPBE": [-11.7, -10.4, -9.5], "range": [11.7, 10.4, 9.5], "range_without_RPBE": [0.0, 0.0, 0.0]}}}, "in_rev-vdW-DF2": {"apart": {"WOCl4*": "W to 1 Si and 1 W; Cl to 1 Si; O to 1 Si"}, "along_the_path": {"before": {"eV_against_the_top_on_the_structures_mesh": -0.02, "parting_W1–Cl4_Å": 2.36, "bonded": "O to 1 Si"}, "top": {"eV_against_the_top_on_the_structures_mesh": 0.0, "parting_W1–Cl4_Å": 2.36, "bonded": "O to 1 Si"}, "after": {"eV_against_the_top_on_the_structures_mesh": -0.73, "parting_W1–Cl4_Å": 2.47, "bonded": "W to 3 Si and 1 W; Cl to 1 Si (×2); O to 1 Si"}}, "at_the_top": {"bonds_to_the_slab_Å": {"O6–Si(s)": [1.71]}, "own_bonds_Å": {"W1–Cl2": 2.24, "W1–Cl3": 2.3, "W1–Cl4": 2.36, "W1–Cl5": 2.33, "W1–O6": 1.83}, "bader_charge_e": -1.02, "bader_charges_e": {"W1": 2.19, "Cl2": -0.41, "Cl3": -0.5, "Cl4": -0.54, "Cl5": -0.51, "O6": -1.26}, "work_function_eV": {"the_layer_alone": 4.82, "with_it": 5.14}, "moment_of_the_cell_μB": 1.1, "wavenumbers_cm-1": "21i 18 32 60 65 67 82 125 140 146 169 283 299 328 341 398 406 738", "to_the_nearest_spectators_Å": ["O6–H(l) 2.41", "Cl5–H(l) 3.01", "Cl5–H(l) 3.23"], "structure_Å": "W1 0.00 0.00 2.77; Cl2 0.78 -0.03 4.87; Cl3 -2.05 -1.05 2.63; Cl4 1.03 -2.08 2.33; Cl5 -1.14 2.01 3.09; O6 1.16 0.80 1.59; Si(s) 1.44 0.79 -0.10; H(l) 2.61 2.35 0.45; H(l) -2.17 4.35 1.50; H(l) -0.41 2.74 0.03"}}, "notes": ["On the clean face, the saddle's mode hardly changes the reacting W–Cl distance, so it's mainly another motion, such as a turn, a slide or an approach to the slab.", "The top's structure and vibrations were found without spin. Its single point has spin, which lowers it by 0.11 eV in rev-vdW-DF2.", "The two faces' tops are bound in unlike ways, so their difference includes a change of path.", "In RPBE the reactant lies above the free molecule at this structure, so barriers and rates from that state mean little there."], "doubts": ["The barrier to getting through the layer from the gas has no estimate here, and may be what limits this step.", "Some of these results are doubtful; see the notes after them."], "notes_on_the_results": {"doubts": ["In rev-vdW-DF2 1 of 5 starts of WOCl4* on the clean face didn't stay as they were. The lowest of those became WOCl2* + 2 Cl*, 1.57 eV below the given state, which may be short-lived."]}, "run_times": ["a search for a fragment's layers with the learned potential PET-MAD (113 atoms): 2,451 s on 16 vCPUs (AMD EPYC).", "anneals by molecular dynamics, and relaxations with a learned potential, and not DFT (93 atoms): 118 s on one shared H100.", "relaxations with a learned potential, and not DFT (93 atoms): 2 s on one shared H100.", "rev-vdW-DF2 relaxation of a slab in our DFT code, 5 runs (93 atoms): 58 to 111 s each on 16 vCPUs (AMD EPYC, Intel Xeon).", "rev-vdW-DF2 single point on a slab in our DFT code, with a search for lower electronic states, 4 runs (93 to 99 atoms): 25 to 523 s each on 16 vCPUs (AMD EPYC).", "a search for a fragment's poses with the learned potential PET-MAD (90 atoms): 871 s on 16 vCPUs (AMD EPYC).", "a search for a step's saddles with the learned potential PET-MAD, 4 runs (90 to 99 atoms): 460 to 3,685 s each on 16 vCPUs (AMD EPYC, Intel Xeon).", "a search for a fragment's poses among spectators with the learned potential PET-MAD (99 atoms): 324 s on 16 vCPUs (Intel Xeon).", "rev-vdW-DF2 search for a saddle and its ends in our DFT code, with the learned potential PET-MAD choosing the steps, 5 runs (99 atoms): 281 to 2,054 s each on 16 vCPUs (AMD EPYC, Intel Xeon).", "r²SCAN+rVV10 single point on a slab in our DFT code, with a search for lower electronic states, 2 runs (93 to 99 atoms): 112 to 2,096 s each on 16 vCPUs (AMD EPYC, Intel Xeon).", "optB88-vdW single point on a slab in our DFT code, with a search for lower electronic states, 2 runs (93 to 99 atoms): 31 to 386 s each on 16 vCPUs (AMD EPYC, Intel Xeon).", "RPBE single point on a slab in our DFT code, with a search for lower electronic states, 2 runs (93 to 99 atoms): 34 to 339 s each on 16 vCPUs (AMD EPYC, Intel Xeon).", "rev-vdW-DF2 force constants of an adsorbate by finite differences in our DFT code (99 atoms): 861 s on 16 vCPUs (Intel Xeon)."]}